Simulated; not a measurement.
{"formula": "C6H6O4", "space_group": "P2_1/m", "property": "Bader charges", "method": {"name": "r²SCAN+rVV10, with Bader's analysis of the density", "program": "our DFT code", "known_error": "In our tests on over 100 crystals, our DFT code's and VASP's mean charges of an element differed by 0.01 e in the median, and by about 0.3 e at most, in perchlorates, where our DFT code's match a calculation with all the electrons."}, "notes": ["Sites are numbered by element in the order of the structure's list, and are given only where an element's atoms differ by 0.05 e or more.", "A Bader charge is not an oxidation state: in a salt it's usually smaller, and in an alloy it also counts how the atoms share the space.", "Our own script averages the atoms' charges, and gives any maximum of the density on a bond between two like atoms of a non-metal or metalloid to those atoms.", "The remaining notes are on the crystal's structure and ground state.", "In a crystal of molecules, the gap in r²SCAN+rVV10 was typically 35 to 45% narrower than by G₀W₀ in our tests."], "caution": "The crystal's structure or ground state is in some doubt; see the notes after the results.", "structure": {"cell": {"a": 6.325, "b": 5.975, "c": 7.51, "beta": 91.71}, "sites": [["C", "2e", 0.0693, 0.25, 0.1973], ["C", "2e", 0.6951, 0.25, 0.4649], ["C", "2e", 0.7681, 0.25, 0.0089], ["C", "2e", 0.8349, 0.25, 0.1996], ["C", "4f", 0.2647, 0.5696, 0.6762], ["H", "2e", 0.5394, 0.25, 0.5221], ["H", "2e", 0.815, 0.25, 0.572], ["H", "4f", 0.1591, 0.0673, 0.6392], ["H", "4f", 0.409, 0.5056, 0.7406], ["O", "2e", 0.1347, 0.25, 0.023], ["O", "2e", 0.2018, 0.25, 0.3144], ["O", "2e", 0.5982, 0.25, 0.9356], ["O", "2e", 0.9456, 0.25, 0.9046]], "relaxed_in": "r²SCAN+rVV10", "starting_structure": "a measured one from the Crystallography Open Database"}, "values": {"mean_charges_e": {"C": 0.53, "H": 0.06, "O": -0.88}, "charges_of_unlike_sites_e": {"C1": 1.57, "C2": 0.03, "C3": 1.57, "C4": 0.0, "C5": 0.01, "H1": 0.04, "H2": 0.02, "H3": 0.05, "H4": 0.09, "O1": -0.57, "O2": -1.19, "O3": -1.18, "O4": -0.59}, "mean_basin_volumes_Å3": {"C": 7.3, "H": 6.0, "O": 15.5}}, "ground_state": {"method": "r²SCAN+rVV10", "program": "our DFT code", "energy_above_hull_meV_per_atom": 415, "magnetic_order": "none"}, "notes_on_the_results": {"notes": ["The remaining notes are on the crystal's structure and ground state.", "Its volume ends 6% smaller than in the measured structure from which it began. The calculation leaves out thermal and zero-point expansion.", "Another structure of this formula, a measured one (COD 1515926) in space group P2_1, made of separate C₆H₆O₄ molecules whose atoms are bonded differently, lies 147 meV per atom below the crystal."]}, "run_times": {"this_property": ["Our DFT code, r²SCAN+rVV10 single point with Bader charges (32 atoms, 150 k-points): 21 s on 16 vCPUs (AMD EPYC)."]}}